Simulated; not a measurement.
{"formula": "Ba3Te4O11", "space_group": "P-1", "property": "effective masses", "method": {"name": "r²SCAN without spin–orbit coupling or phonons, as the bare bands' conductivity masses, averaged over each edge's carriers at 300 K", "program": "The DFT code and BoltzTraP2 26.3.1", "known_error": "We have no test on bands as narrow as its holes', whose masses depend strongly on the functional, and whose real carriers often hop as small polarons, while in our tests the electrons' masses of 12 semiconductors were 8% off HSE06's."}, "notes": ["A carrier's mass is the harmonic mean over directions.", "The distance to the next band is the least at one k-point, among the states within 0.1 eV of the edge.", "Spin–orbit coupling on its heavy atoms can change the masses markedly.", "Coordinates of k are in the reciprocal axes of the conventional cell.", "The remaining notes are on the crystal's structure and ground state.", "The gap in r²SCAN is typically 20 to 30% too narrow, by our tests."], "values": {"electron_mass_mₑ": 2.8, "electron_masses_by_direction_mₑ": {"at 13° from [111]": 2.0, "at 20° from [1−10]": 2.2, "at 11° from [01−1]": 7.7}, "electron_density_of_states_mass_mₑ": 3.5, "effective_density_of_conduction_states_at_300_K_per_cm3": 1.7e+20, "conduction_bottom_at": "near k = (0, 0.33, −0.25)", "distance_to_the_next_conduction_band_eV": 0.18, "hole_mass_mₑ": 10, "hole_masses_by_direction_mₑ": {"at 21° from the normal to the bc plane": 5.9, "at 20° from the normal to the ac plane": 13, "at 23° from [10−1]": 19}, "hole_density_of_states_mass_mₑ": 11, "effective_density_of_valence_states_at_300_K_per_cm3": 8.6e+20, "valence_top_at": "near k = (0.2, −0.42, 0.4)", "distance_to_the_next_valence_band_eV": 0.0}, "structure": {"cell": {"a": 7.948, "b": 9.518, "c": 10.079, "alpha": 97.93, "beta": 110.9, "gamma": 103.06}, "sites": [["Ba", "2i", 0.1416, 0.4089, 0.1767], ["Ba", "2i", 0.2839, 0.5432, 0.6269], ["Ba", "2i", 0.3097, 0.015, 0.1131], ["Te", "2i", 0.0497, 0.7596, 0.2829], ["Te", "2i", 0.0776, 0.8773, 0.7029], ["Te", "2i", 0.4391, 0.1935, 0.5387], ["Te", "2i", 0.4716, 0.3078, 0.943], ["O", "2i", 0.0039, 0.0573, 0.1535], ["O", "2i", 0.0581, 0.6771, 0.1082], ["O", "2i", 0.0657, 0.602, 0.3721], ["O", "2i", 0.1474, 0.2787, 0.4129], ["O", "2i", 0.2097, 0.7601, 0.8051], ["O", "2i", 0.264, 0.3518, 0.8104], ["O", "2i", 0.334, 0.8658, 0.3606], ["O", "2i", 0.4, 0.3156, 0.1], ["O", "2i", 0.405, 0.1023, 0.8787], ["O", "2i", 0.4612, 0.6075, 0.3608], ["O", "2i", 0.4817, 0.2069, 0.372]], "relaxed_in": "r²SCAN", "starting_structure": "a measured one from the Crystallography Open Database"}, "ground_state": {"method": "r²SCAN", "program": "dft", "energy_above_hull_meV_per_atom": 0, "magnetic_order": "none"}, "run_times": {"this_property": ["r²SCAN single point with band energies, 6 runs (36 atoms, 18 k-points): from 11 s (bands at 2 k-points) to 93 s (bands at 320 k-points) on 16 vCPUs (AMD EPYC), summing to 5.5 min.", "BoltzTraP2, band interpolation and Boltzmann transport (36 atoms, 8 bands, 467 irreducible k-points): 6 s on 4 vCPUs (AMD EPYC).", "Together these used 88 vCPU-minutes."]}}